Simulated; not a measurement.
{"formula": "Ag7PbP3S12", "space_group": "P2_1/c", "property": "each d shell's own U and V, and the gap and moments with them", "method": {"name": "linear response for U and V, starting from the crystal as relaxed in r²SCAN", "program": "dft", "settings": {"element": "Ag"}, "run_in": "PBEsol+U+V", "as_run": ["Linear response in the DFT code, in PBEsol, gives this crystal no U. Ag has a full d shell, with every orbital at least 96% filled, and a full shell barely responds to a shift of its levels, so that a U from it would mean nothing."], "in_general": "U, the repulsion within a d shell, and V, that with the ligands' p shells, come from their occupations' response to shifted levels, self-consistently in PBEsol, on the ground state's structure and magnetic order. A U belongs to its functional and orbitals, here the 2+ ions'. Gaps missed measured ones by 0.7 eV on average. A 3d oxide's valence top can be falsely O p, as in LiCoO₂. The DFT code calculates the states, their responses and each U and V. Our own scripts take means, gaps and orbitals' shares from its outputs, and the middle of any V that it gives only as a range."}, "structure": {"cell": {"a": 10.866, "b": 9.927, "c": 21.347, "beta": 118.97}, "sites": [["Ag", "4e", 0.0213, 0.1072, 0.4258], ["Ag", "4e", 0.0361, 0.6094, 0.5681], ["Ag", "4e", 0.3239, 0.1137, 0.2434], ["Ag", "4e", 0.3332, 0.7075, 0.0838], ["Ag", "4e", 0.356, 0.6378, 0.916], ["Ag", "4e", 0.3821, 0.5143, 0.5302], ["Ag", "4e", 0.3841, 0.1026, 0.7549], ["Pb", "4e", 0.0722, 0.5371, 0.2865], ["P", "4e", 0.0282, 0.7447, 0.4172], ["P", "4e", 0.3135, 0.7476, 0.7311], ["P", "4e", 0.3342, 0.2489, 0.4052], ["S", "4e", 0.0852, 0.2468, 0.6923], ["S", "4e", 0.1083, 0.2467, 0.0433], ["S", "4e", 0.1207, 0.2358, 0.3521], ["S", "4e", 0.1408, 0.5637, 0.4355], ["S", "4e", 0.1756, 0.6041, 0.9597], ["S", "4e", 0.1995, 0.7117, 0.7831], ["S", "4e", 0.241, 0.5824, 0.1673], ["S", "4e", 0.2848, 0.5898, 0.6609], ["S", "4e", 0.3802, 0.0683, 0.871], ["S", "4e", 0.4095, 0.2449, 0.0131], ["S", "4e", 0.4271, 0.0943, 0.3783], ["S", "4e", 0.48, 0.2404, 0.1949]], "relaxed_in": "r²SCAN", "starting_structure": "a measured one from the Crystallography Open Database"}, "values": {"mean_U_by_linear_response_in_eV": null, "mean_V_to_the_ligands_by_linear_response_in_eV": null, "band_gap_by_PBEsol+U+V_in_eV": null, "largest_moment_of_an_atom_by_PBEsol+U+V_in_μB": null, "d_share_of_the_valence-band_top_by_PBEsol+U+V_in_%": null}, "notes_on_the_results": {"notes": ["Linear response in the DFT code, in PBEsol, gives this crystal no U. Ag has a full d shell, with every orbital at least 96% filled, and a full shell barely responds to a shift of its levels, so that a U from it would mean nothing."]}, "run_times": {"this_calculation": ["PBEsol+U+V ground state (92 atoms, 4 k-points): 88 s on 60 vCPUs (AMD EPYC)."]}}